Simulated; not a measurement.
{"formula": "K3Mg2ZnF9", "space_group": "P-3m1", "property": "orbital make-up of the electronic states", "method": {"name": "r²SCAN, with Löwdin's projections of the states", "program": "our DFT code", "known_error": "In our tests on 61 crystals, our DFT code and VASP agreed within 0.05 eV on a centre and 1 point on a share nine times in ten, but another choice of orbitals often changes a share by 10 to 60% of itself, and typically moves a centre by 0.1 eV, or by 0.3 for an early metal's d and 0.7 for a metal's p."}, "notes": ["Our DFT code projects the states on free atoms' orbitals, made orthogonal by Löwdin's method, and our own script averages over energy, so counts and shares are approximate.", "A shell's centre is the mean energy of the middle 80% of its filled states, over all its element's atoms, and its marks are the means around their 10% and 90% points. Its count includes its share of the bonds, so a formally empty shell has one too.", "What a shell has below the lowest energy that is counted, as in the 2s bands of N, O and F, is left out, so its count can be short.", "In our tests against measurement (in arXiv:1505.05245 and arXiv:2007.11150), r²SCAN put the d states of Zn and Cd 1.6 to 3.2 eV too high.", "Energies are from the valence-band top, and states are counted down to −12 eV, or −17 for K 3p and Zn 3d. A shell may have gaps between its marks, so its centre is a mean and needn't be a level. Weight in a distant band can pull a mark far out, and the centre too.", "The shares of the highest filled and the lowest empty state are means over any states that are degenerate with them. Those within 0.3 eV can differ, since a flatter band nearby can outweigh that state.", "The remaining notes are on the crystal's structure and ground state.", "The gap of a halide in r²SCAN is typically 25 to 35% too narrow, by our tests."], "caution": "Some of these results are doubtful; see the notes after them.", "structure": {"cell": {"a": 5.66, "c": 6.934}, "sites": [["K", "1a", 0, 0, 0], ["K", "2d", "1/3", "2/3", 0.336], ["Mg", "2d", "1/3", "2/3", 0.8371], ["Zn", "1b", 0, 0, 0.5], ["F", "3e", 0.5, 0, 0], ["F", "6i", 0.1686, 0.8314, 0.6697]], "relaxed_in": "r²SCAN", "starting_structure": "a calculated one from the Alexandria database"}, "values": {"filled_shells": {"K 3p": {"electrons_per_atom": 6.0, "centre_eV": -9.87, "lower_mark_eV": -10.0, "upper_mark_eV": -9.8}, "Zn 3d": {"electrons_per_atom": 10.0, "centre_eV": -2.38, "lower_mark_eV": -3.9, "upper_mark_eV": -0.2}, "F 2p": {"electrons_per_atom": 5.8, "centre_eV": -1.82, "lower_mark_eV": -3.5, "upper_mark_eV": -0.8}}, "shares_within_0.3_eV_of_the_valence_band_top_percent": {"F 2p": 58, "Zn 3d": 41, "the rest": 2}, "shares_within_0.3_eV_of_the_conduction_band_bottom_percent": {"F 2p": 4, "the rest": 96}, "shares_of_the_highest_filled_state_percent": {"F 2p": 60, "Zn 3d": 39, "the rest": 1}, "shares_of_the_lowest_empty_state_percent": {"F 2p": 3, "the rest": 97}}, "ground_state": {"method": "r²SCAN", "program": "our DFT code", "energy_above_hull_meV_per_atom": 1, "magnetic_order": "none"}, "notes_on_the_results": {"notes": ["The highest energy at which K 3p holds most of the states is −9.75 eV, and the next band begins 4.95 eV above that.", "The rest of the states lies in shells that aren't named, such as most elements' outer s, or in no orbital, as between the atoms. At the conduction-band bottom it is so large that the named shells are a poor description. Most metals' empty p shells aren't projected on, so their neighbours' counts and shares take in part of that weight."]}, "run_times": {"this_property": ["Our DFT code, r²SCAN single point with density of states (15 atoms, 100 k-points, 1,152-point k-mesh for the density of states): 8 s on 16 vCPUs (AMD EPYC)."]}}